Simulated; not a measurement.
{"formula": "Li2CdPb", "space_group": "F-43m", "property": "plasma frequency and Fermi velocity", "method": {"name": "r²SCAN", "program": "The DFT code and BoltzTraP2 26.3.1", "known_error": "In our tests on 28 metals, its plasma frequencies missed the measured ones by 13% in the median and were mostly too high, most of all in the magnets Fe and FeSn, at 1.7 and 2.6 times the measured."}, "notes": ["BoltzTraP2 interpolated the bands from 220 irreducible k-points. The sums over the Fermi surface are at 300 K, without spin–orbit coupling. The plasma frequency is Drude's, unscreened. All electrons are taken to have one mean free path λ, which isn't calculated. Correlations that make electrons heavier are left out."], "values": {"plasma_frequency_eV": 2.91, "rms_fermi_velocity_1e5_m_per_s": 7.87, "resistivity_times_mean_free_path_1e-16_ohm_m2": 50.8}, "structure": {"cell": {"a": 6.917}, "sites": [["Li", "4a", 0, 0, 0], ["Li", "4c", 0.25, 0.25, 0.25], ["Cd", "4b", 0.5, 0.5, 0.5], ["Pb", "4d", 0.75, 0.75, 0.75]], "relaxed_in": "r²SCAN", "starting_structure": "a calculated one from the Materials Project"}, "ground_state": {"method": "r²SCAN", "program": "dft", "energy_above_hull_meV_per_atom": 11, "magnetic_order": "none"}, "notes_on_the_results": {"notes": ["On their own k-mesh, these sums have 0.11 states per eV and atom at the Fermi level."]}, "run_times": {"this_property": ["r²SCAN single point with band energies, 5 runs (4 atoms, 8×8×8 k-mesh): from 7 s (bands at 45 k-points) to 15 s (bands at 320 k-points) on 4 vCPUs (AMD EPYC), summing to 57 s.", "BoltzTraP2, band interpolation and Boltzmann transport, 3 runs (4 atoms, 3 bands): from 8 s (45 irreducible k-points) to 9 s (220 irreducible k-points) on 4 vCPUs (AMD EPYC), summing to 25 s.", "Together these used 5.5 vCPU-minutes."]}}